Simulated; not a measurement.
{"formula": "Ba2Pd(PO4)2", "space_group": "C2/m", "property": "band gap under pressure", "method": {"name": "r²SCAN, from cells of slightly less and more volume with the shape and atoms relaxed, at 0 K", "program": "dft", "known_error": "In our tests of r²SCAN on nine mostly stiff crystals without moments, the gap's dE/d ln V was on average 1.0 eV from the measured one and its dE/dP 7 meV per GPa, though a soft crystal's error per GPa can be many times that."}, "notes": ["The remaining notes are on the crystal's structure and ground state.", "In our tests on compounds of Rh, Ir, Pd, Pt or Au with oxygen or a halogen, the gap in r²SCAN was typically 30 to 50% narrower than HSE06's, which may itself be too wide."], "values": {"gap_slope_with_pressure_meV_per_GPa": 19.5, "gap_slope_with_log_volume_eV": -1.27, "least_direct_gap_slope_with_log_volume_eV": -1.27, "hydrostatic_bulk_modulus_GPa": 65.0}, "structure": {"cell": {"a": 12.248, "b": 5.196, "c": 6.909, "beta": 104.83}, "sites": [["Ba", "4i", 0.3283, 0, 0.2867], ["Pd", "2a", 0, 0, 0], ["P", "4i", 0.3644, 0, 0.7949], ["O", "4i", 0.2446, 0, 0.6554], ["O", "4i", 0.453, 0, 0.6777], ["O", "8j", 0.1274, 0.2598, 0.0648]], "relaxed_in": "r²SCAN", "starting_structure": "a calculated one, made by putting other elements into a structure from the Materials Project or the Crystallography Open Database and relaxing it with the learned potential PET-OMat"}, "ground_state": {"method": "r²SCAN", "program": "dft", "energy_above_hull_meV_per_atom": 6, "band_gap_eV": 1.93, "magnetic_order": "none"}, "notes_on_the_results": {"notes": ["With 2% less and more volume (steps of 0.02 in ln V), and the shape and atoms relaxed, the pressure changes by +1.36 and −1.23 GPa, which is a bulk modulus of 65.0 GPa. Each 1% of volume changes a by 0.32%, b by 0.21% and c by 0.45%, and the angles too.", "The r²SCAN gap changes by +25 meV when squeezed and by −25 meV when stretched, so dE/d ln V is −1.27 eV and dE/dP is 19.5 meV per GPa.", "The gap stays direct, so the least direct gap has nearly the same slope."]}, "run_times": {"this_property": ["r²SCAN relaxation in a fixed cell, 7 runs (13 atoms, 192 k-points): from 13 s (2 steps) to 21 s (5 steps) on 16 vCPUs (AMD EPYC), summing to 2.1 min.", "r²SCAN single point with band energies, 3 runs (13 atoms, bands at 47 k-points): from 17 s (48 k-points) to 20 s (50 k-points) on 4 vCPUs (AMD EPYC), summing to 54 s.", "Together these used 37 vCPU-minutes."]}}